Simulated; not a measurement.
{"formula": "KMnPuBr6", "space_group": "P-31c", "property": "refractive index and optical absorption", "method": {"name": "r²SCAN+U+rVV10 by independent particles, moved to HSE06's gap, without excitons, local fields, phonons or spin–orbit coupling", "program": "dft", "known_error": "We have no test on magnets, and in our tests on 54 other crystals with direct gaps over 1.2 eV, it missed the refractive index measured below the gap by 3% on average."}, "notes": ["Spin–orbit coupling, which is left out, splits a partly filled f shell, and may change the gap and this spectrum markedly.", "The onsets share the error of HSE06's gap. We have no test on such magnets, and in our tests on four magnetic dioxides of actinides HSE06 missed the measured gap by 0.3 eV on average.", "The remaining notes are on the crystal's structure and ground state.", "A partly filled 5f shell has several states in r²SCAN, and a calculation can end in one that is up to 0.1 eV per atom above the lowest, with another gap and another ranking of the magnetic orders.", "r²SCAN puts the filled 5f levels of plutonium too high and the empty ones too low, so the real gap may be much wider than r²SCAN's, as it was by 1.5 to 2 eV in our tests of three dioxides.", "With spin–orbit coupling a gap in r²SCAN+U+rVV10 is usually too narrow, so it needn't be nearer the real one than the gap without.", "r²SCAN+U+rVV10 can choose the wrong magnetic order, or give one to a crystal that really has none."], "caution": "Some of these results are doubtful; see the notes after them.", "values": {"refractive_index_at_long_wavelengths": 1.73, "electronic_permittivity": 2.99, "refractive_index_at_589_nm": 1.76, "refractive_index_at_589_nm_by_polarisation": {"across c": 1.77, "along c": 1.73}, "birefringence_at_long_wavelengths": 0.036, "birefringence_at_589_nm": 0.041, "abbe_number": 41, "onset_of_direct_absorption_at_1_per_μm_eV": 5.24, "onset_above_band_gap_eV": 1.85, "onset_of_direct_absorption_at_10_per_μm_eV": 5.57, "direct_absorption_at_589_nm_per_μm": 0, "efficiency_of_an_ideal_solar_cell_0.5_μm_thick_by_direct_absorption_percent": 0.3}, "structure": {"cell": {"a": 7.208, "c": 13.679}, "sites": [["K", "2b", 0, 0, 0], ["Mn", "2c", "1/3", "2/3", 0.25], ["Pu", "2d", "2/3", "1/3", 0.25], ["Br", "12i", 0.0187, 0.3759, 0.1342]], "relaxed_in": "r²SCAN+U+rVV10 (U = 1.7 eV on Mn)", "starting_structure": "a calculated one from the Alexandria database"}, "ground_state": {"method": "r²SCAN+U+rVV10", "program": "dft", "energy_above_hull_meV_per_atom": 44, "magnetic_order": "antiferromagnetic"}, "notes_on_the_results": {"notes": ["Every transition is moved up by 2.34 eV, which makes the least direct gap 3.46 eV, as in HSE06. The band gap in HSE06 is 3.39 eV, and without phonons nothing is absorbed between the two.", "The transition across r²SCAN+U+rVV10's least direct gap, at M, is forbidden or nearly so: its Kane energy 2|p|²/m is under 0.01 eV. No transition at that point up to 3.0 eV higher has a mean Kane energy of 1 eV.", "Direct absorption that is under 1 per μm, but can still matter in a thick piece, begins at the least direct gap of 3.46 eV.", "Some polarisation reaches 1 per μm at 3.53 eV, and each has done so by 4.78 eV. But they don't all reach it at once until 5.36 eV. By axis, it is first reached at 3.74 eV across c and 4.81 eV along c.", "Up to 10 eV, the mean ε₂, smoothed by 0.1 eV, has peaks of 1.2 at 6.4 eV and 3.2 at 8.2 eV.", "The shift exceeds the gap that it corrects, so the strength of the absorption near the edge is uncertain. Where that absorption is strong, the index is uncertain too, even at long wavelengths. In a magnet one shift for all transitions is crude, and those within an ion's own shell, which colour many such crystals, are missing. Its magnetic order, with its orbitals, has less symmetry than the given structure, and so adds to any difference between polarisations. Domains, or warmth, would average that part out. With Pu, spin–orbit coupling could lower the edge by anything from almost nothing to about 1.2 eV, and no value from this spectrum is corrected for that. If p, d or f levels of Pu form a band edge, spin–orbit coupling mixes them, which can brighten a weak or forbidden transition, though not one that parity forbids, and can shrink the spread between polarisations. r²SCAN+U+rVV10 misplaces the f levels of Pu, so the transitions from or to them are unreliable.", "The order of its spins splits polarisations that the given structure makes alike, so the spread of the onsets is unsure, and the birefringence may owe something to that order.", "The remaining notes are on the crystal's structure and ground state.", "The ground state's moments on plutonium are the spins alone, without the orbital moments that spin–orbit coupling brings. The real moments on plutonium, and their order, may be quite different, or they may vanish.", "A distortion to a lower symmetry strains the crystal by up to 0.6% and shifts atoms by up to 0.02 Å, which is averaged out in the structure that is given."]}, "run_times": {"this_property": ["HSE06 single point with band energies, 2 runs (18 atoms, 18 k-points, bands at 4 k-points, spin-polarised): 14 to 38 min each on 32 vCPUs (Intel Xeon).", "PBEsol+U single point, 2 runs (18 atoms, 4 k-points, spin-polarised): 27 to 42 s each on 4 vCPUs (Intel Xeon).", "PBEsol+U search for the lowest filling of the orbitals (18 atoms, 4 k-points, spin-polarised, light settings): 3.7 min on 4 vCPUs (Intel Xeon).", "r²SCAN+U+rVV10 single point with independent-particle optics, with its SCF unconverged (18 atoms, 75 k-points, 139 empty bands, spin-polarised): 18 min on 16 vCPUs (Intel Xeon).", "r²SCAN+U+rVV10 single point with independent-particle optics, 2 runs (18 atoms, 75 k-points, spin-polarised): 16 min (1 k-point for the optics, 64 empty bands) and 37 min (139 empty bands, k·p interpolation between the k-points) on 16 vCPUs (Intel Xeon).", "Together these used 47 vCPU-hours."]}}